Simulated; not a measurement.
{"formula": "Al8O5(BO4)(BO3)3", "space_group": "C2/m", "property": "spin–orbit splittings at the band edges", "method": {"name": "r²SCAN with spin–orbit coupling", "program": "dft", "known_error": "In our tests on 11 semiconductors with no atom heavier than tellurium, r²SCAN's split-off energies were typically 5% under the measured ones (in Carrier and Wei, arXiv:cond-mat/0403409), while its gaps are usually too narrow, and its spin splittings have had only one test against measurement (Sakano et al., arXiv:1205.3005)."}, "notes": ["The bands, and so the gap, were made self-consistent with spin–orbit coupling, with no atom moved.", "The crystal has an inversion, which with time reversal keeps every level twofold, so no band's spins are split.", "Coordinates of k are in the reciprocal axes of the conventional cell.", "The remaining notes are on the crystal's structure and ground state.", "The gap in r²SCAN is typically 20 to 30% too narrow, by our tests."], "values": {"r²SCAN_gap_without_the_coupling_eV": 5.0, "r²SCAN_gap_with_the_coupling_eV": 5.0, "valence_top_at": "zone-boundary point k = (1, 0, −0.5)", "conduction_bottom_at": "Γ", "valence_spin_splitting_meV": 0, "valence_spin_splitting_coefficient_α_eV_Å": 0, "conduction_spin_splitting_meV": 0, "conduction_spin_splitting_coefficient_α_eV_Å": 0}, "structure": {"cell": {"a": 14.753, "b": 5.536, "c": 15.057, "beta": 91.1}, "sites": [["Al", "4e", 0.25, 0.25, 0], ["Al", "4f", 0.25, 0.25, 0.5], ["Al", "4i", 0.0694, 0, 0.0687], ["Al", "4i", 0.1704, 0, 0.3442], ["Al", "4i", 0.3062, 0, 0.1583], ["Al", "4i", 0.362, 0, 0.3371], ["Al", "8j", 0.0014, 0.2439, 0.7554], ["B", "4i", 0.1115, 0, 0.6127], ["B", "4i", 0.1234, 0, 0.8827], ["B", "4i", 0.3726, 0, 0.6304], ["B", "4i", 0.3986, 0, 0.8963], ["O", "4i", 0.0565, 0, 0.9512], ["O", "4i", 0.0703, 0, 0.2835], ["O", "4i", 0.0734, 0, 0.7992], ["O", "4i", 0.1798, 0, 0.5516], ["O", "4i", 0.1962, 0, 0.0622], ["O", "4i", 0.2591, 0, 0.2674], ["O", "4i", 0.2902, 0, 0.4329], ["O", "4i", 0.3328, 0, 0.9584], ["O", "4i", 0.4193, 0, 0.2239], ["O", "4i", 0.4334, 0, 0.6994], ["O", "8j", 0.0656, 0.2843, 0.1355], ["O", "8j", 0.0789, 0.2174, 0.6435], ["O", "8j", 0.1604, 0.286, 0.4045], ["O", "8j", 0.1813, 0.2162, 0.8937]], "relaxed_in": "r²SCAN", "starting_structure": "a calculated one from the Open Quantum Materials Database"}, "ground_state": {"method": "r²SCAN", "program": "dft", "energy_above_hull_meV_per_atom": 0, "magnetic_order": "none"}, "notes_on_the_results": {"notes": ["Without the coupling, neither edge is a threefold level that lies clear of the other bands, so no split-off energy is given."]}, "run_times": {"this_property": ["r²SCAN+SOC single point with band energies (60 atoms, 16 k-points, with a search for the band edges over many further k-points): 40 s on 16 vCPUs (AMD EPYC)."]}}